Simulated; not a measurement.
{"formula": "Ra2H3Cl", "space_group": "P-3m1", "property": "relaxed structure and formation energy", "method": {"name": "r²SCAN", "program": "dft", "known_error": "On compounds other than oxides and halides in our tests, it missed measured formation enthalpies by 0.06 eV per atom and volumes by 1.6% on average."}, "notes": ["A learned potential took the relaxation's first steps, and DFT finished it. No distortion of lower symmetry was looked for, except any that an order of spins or orbitals brings, so the crystal may be unstable against one.", "The values with spin–orbit coupling rest on a further run, with no atom moved. All the others leave it out.", "The hull is built from a list of measured and predicted phases of these elements, in the same method. Most of those were relaxed by a learned potential and then loosely by DFT, which in a few left the potential's cell as it was.", "The formation energy leaves out zero-point energy, which matters with so much hydrogen.", "A label such as H1 counts that element's sites, in the structure's order.", "The formation energy is relative to bcc Ra, H₂ molecules and Cl₂ molecules.", "Our list of phases has no other structure of this formula, so none was compared.", "Nearly all the compounds of Ra from which the hull is built are copies of like elements' compounds, so a missing competing phase is likelier than usual.", "Radium has no stable isotope, so this crystal is radioactive.", "The gap in r²SCAN is typically 20 to 30% too narrow, by our tests."], "values": {"formation_energy_eV_per_atom": -1.154, "energy_above_hull_meV_per_atom": 6, "cohesive_energy_eV_per_atom": 3.03, "band_gap_eV": 2.87, "gap_is_direct": false, "least_direct_gap_eV": 3.14, "density_g_per_cm3": 5.96, "volume_Å3_per_atom": 22.8, "magnetic_order": "none", "formation_energy_with_spin_orbit_eV_per_atom": -1.153, "band_gap_with_spin_orbit_eV": 2.88, "least_direct_gap_with_spin_orbit_eV": 3.12, "dimensions_of_bonding": 3, "is_polar": false, "nearest_neighbours_Å": {"Ra–H": 2.67, "H–H": 2.9, "Ra–Cl": 3.44}, "neighbours": {"Ra": "7 H (3 at 2.67, 1 at 2.75 and 3 at 3.07 Å) and 3 Cl at 3.44 Å", "H1": "6 H at 2.90 Å and 6 Ra at 3.07 Å", "H2": "4 Ra (3 at 2.67 and 1 at 2.75 Å)", "Cl": "6 Ra at 3.44 Å"}, "lowest_mixture_of_other_formulas": [{"formula": "Ra7H12Cl2", "space_group": "P-6", "share_of_atoms": 0.7, "formation_energy_eV_per_atom": -0.895, "structure_is_by_analogy": true}, {"formula": "RaHCl", "space_group": "P4/nmm", "share_of_atoms": 0.3, "formation_energy_eV_per_atom": -1.776, "structure_is_by_analogy": true}], "energy_above_that_mixture_meV_per_atom": 6}, "structure": {"cell": {"a": 4.587, "c": 7.505}, "sites": [["Ra", "2d", "1/3", "2/3", 0.2079], ["H", "1a", 0, 0, 0], ["H", "2d", "1/3", "2/3", 0.841], ["Cl", "1b", 0, 0, 0.5]], "relaxed_in": "r²SCAN", "before_relaxation": {"source": "a guess, made by putting other elements into another crystal's structure, with its cell estimated from like compounds, by learned potentials and a fit to DFT's volumes", "space_group": "P-3m1", "cell": {"a": 4.591, "c": 7.464}, "sites": [["Ra", "2d", "1/3", "2/3", 0.2128], ["H", "1a", 0, 0, 0], ["H", "2d", "1/3", "2/3", 0.8371], ["Cl", "1b", 0, 0, 0.5]]}}, "notes_on_the_results": {"notes": ["Through its 7 H and 3 Cl, Ra shares faces with 9 Ra, edges with 3 Ra, and corners with 6 Ra.", "The relaxed crystal is itself among the listed phases, one built by analogy with a form of Ba₂H₃Br.", "No moments survive from a start with parallel spins.", "The band gap is indirect, from A to L. The least direct gap lies at A."]}, "run_times": {"relaxation_and_ground_state": ["The learned potential PET-MAD, first guess at the structure, which DFT may not use (6 atoms): 11 s on 4 vCPUs (AMD EPYC).", "r²SCAN single point, 2 runs (6 atoms, 75 k-points): 6 s and 14 s (spin-polarised) on 4 vCPUs (Intel Xeon).", "r²SCAN relaxation, 2 runs (6 atoms): 15 s (320 k-points, 2 steps) and 27 s (75 k-points, 8 steps) on 4 vCPUs (Intel Xeon).", "r²SCAN single point with band energies, 3 runs (6 atoms, 75 k-points): from 5 s (bands at 19 k-points) to 11 s (bands at 70 k-points) on 4 vCPUs (Intel Xeon), summing to 23 s.", "r²SCAN+SOC single point with band energies (6 atoms, 75 k-points, bands at 9 k-points): 20 s on 4 vCPUs (Intel Xeon).", "Together these used 7.7 vCPU-minutes."]}}